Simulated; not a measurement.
{"formula": "Ca3YB24", "space_group": "Cmmm", "property": "optical response and colour of a metal", "method": {"name": "r²SCAN", "program": "dft", "known_error": "In our tests on 21 metals, its reflectance near 633 nm missed the measured one by 4 percentage points in the median, but by 19 to 28 in copper, TiN and AuAl₂, and in an earlier test by 38 in VN."}, "notes": ["The spectrum is that of independent particles, without local fields or spin–orbit coupling. The free electrons' damping isn't calculated, but taken as 0.1 eV. The transitions between bands are smeared by 0.1 eV, and their lifetimes, which would smooth peaks and dips, are left out.", "A reflectance is a flat surface's at normal incidence, and the colour is that of its mirror reflection in daylight. They and ε are means over polarisations. The film is free-standing and has that mean ε, and the sunlight is AM1.5G. The sphere is far smaller than the wavelength, and a value for a range is a mean over photon energy.", "The lowest plasmon is taken as the first energy at which ε₁ rises through zero with an ε₂ under 2, or under 5 if that zero is sharp. The strongest peak of energy loss can lie far higher."], "structure": {"cell": {"a": 8.241, "b": 11.648, "c": 5.831}, "sites": [["Ca", "2a", 0, 0, 0], ["Ca", "4j", 0, 0.2489, 0.5], ["Y", "2b", 0.5, 0, 0], ["B", "4h", 0.1009, 0, 0.5], ["B", "4h", 0.3999, 0, 0.5], ["B", "8p", 0.1005, 0.2493, 0], ["B", "16r", 0.2494, 0.3247, 0.1496], ["B", "16r", 0.2492, 0.4251, 0.3507]], "relaxed_in": "r²SCAN", "starting_structure": "a guess, made by putting other elements into another crystal's structure, and relaxing or resizing it with learned potentials"}, "values": {"unscreened_plasma_energy_of_free_electrons_eV": 3.13, "least_unscreened_plasma_energy_over_polarisations_eV": 2.43, "polarisation_of_plasmon_and_onset": "along a", "lowest_plasmon_eV": 1.16, "interband_onset_eV": 2.28, "width_of_clear_window_above_plasmon_eV": 1.12, "reflectance_percent": {"450 nm": 31, "550 nm": 25, "633 nm": 21, "650 nm": 20}, "permittivity_at_633_nm": {"ε1": 7.1, "ε2": 0.45}, "interband_ε2": {"0.5 eV": 13, "0.75 eV": 3.1, "1 eV": 0.89, "1.25 eV": 0.39, "1.5 eV": 0.24, "2 eV": 0.35, "3 eV": 5.2, "5 eV": 8.5}, "colour_CIELAB": {"L*": 57, "a*": -3, "b*": -8, "C*": 9}, "sunlight_absorbed_by_an_opaque_piece_percent": 68, "daylight_through_a_10_nm_film_percent": 76, "width_of_hyperbolic_range_eV": 0.0, "absorption_of_a_small_sphere_in_water_um2_per_um3": {"400 to 700 nm": 3.1, "700 to 1350 nm": 13}, "mean_interband_ε2_from_800_to_2500_nm": 2.3}, "ground_state": {"method": "r²SCAN", "program": "dft", "energy_above_hull_meV_per_atom": 0, "magnetic_order": "none"}, "notes_on_the_results": {"notes": ["The free electrons' plasma energy is 3.13 eV (3.4 along a, 3.4 along b and 2.4 along c). The plasmon is given for light polarised along a, where the crystal conducts best. With the transitions between bands, the lowest plasmon lies at 1.16 eV, where that polarisation's ε₁ rises through zero and ε₂, with the free electrons' part, is 0.81. By axis, the lowest plasmons are: 1.16 eV along a, 1.16 eV along b and 1.23 eV along c.", "Up to 8 eV, the mean ε₂ of the transitions between bands has a local peak of 11 at 3.8 eV. For light polarised along a, the ε₂ of the transitions between bands first reaches 1 at 2.28 eV. It stays under 1 from the plasmon up to 2.28 eV, which is a clear window of 1.12 eV.", "Between 0.5 and 5 eV, a small sphere of it in water absorbs with its most prominent peak at 1.00 eV, where its cross-section for each volume is 63 μm² per μm³ and ε is −3.2 + 1.3i for the polarisation that absorbs most. The sphere's plasmon needs ε₁ near −3.5 and a small ε₂.", "From 1.17 eV to 1.23 eV, ε₁ is negative for one polarisation and positive for another. But to count as hyperbolic it has to be larger in size than ε₂ in both, and no such range is 0.05 eV wide. Within that stretch it comes nearest at 1.19 eV, where ε is 0.45 + 0.75i along a, 0.45 + 0.77i along b and −0.69 + 1.6i along c."]}, "run_times": {"this_property": ["r²SCAN single point with independent-particle optics (28 atoms, 216 k-points, 115 empty bands): 9.3 min on 16 vCPUs (AMD EPYC)."]}}